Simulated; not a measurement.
{"formula": "ScZr3Zn8", "space_group": "P3m1", "property": "magnetic moments under pressure", "method": {"name": "r²SCAN, from cells of slightly less and more volume with the shape and atoms relaxed, at 0 K", "program": "dft", "known_error": "In our tests of r²SCAN on three strongly magnetic metals, the net moment's fall with pressure was within 12% of the measured one in two of them, but three times too small in YFe₂, and in 29 crystals whose d ln m/d ln V was 1 or more, another meta-GGA found no magnetic order in half, and typically differed by a factor of two in the rest."}, "notes": ["The remaining notes are on the crystal's structure and ground state.", "r²SCAN can give a metal moments that are too large, or that the real one lacks, and can choose the wrong order."], "values": {"log_moment_slope_with_log_volume": 0.48, "hydrostatic_bulk_modulus_GPa": 106}, "structure": {"cell": {"a": 5.233, "c": 8.4}, "sites": [["Sc", "1a", 0, 0, 0], ["Zr", "1a", 0, 0, 0.373], ["Zr", "1b", "1/3", "2/3", 0.4976], ["Zr", "1b", "1/3", "2/3", 0.8649], ["Zn", "1c", "2/3", "1/3", 0.4317], ["Zn", "1c", "2/3", "1/3", 0.9325], ["Zn", "3d", 0.4959, 0.5041, 0.1824], ["Zn", "3d", 0.8371, 0.1629, 0.684]], "relaxed_in": "r²SCAN", "starting_structure": "a calculated one from the Alexandria database"}, "ground_state": {"method": "r²SCAN", "program": "dft", "energy_above_hull_meV_per_atom": 25, "magnetic_order": "ferromagnetic"}, "notes_on_the_results": {"notes": ["With 2% less and more volume (steps of 0.02 in ln V), and the shape and atoms relaxed, in the same magnetic order, the pressure changes by +2.22 and −2.03 GPa, which is a bulk modulus of 106 GPa. Each 1% of volume changes a by 0.33% and c by 0.35%.", "The integral of the spin density's size, which is 0.40 μB per atom, changes by −0.99% when squeezed and by +0.94% when stretched, so d ln m/d ln V is 0.48. The net moment changes by −0.035 and +0.033 μB per formula unit."]}, "run_times": {"this_property": ["r²SCAN relaxation in a fixed cell, 5 runs (12 atoms, 450 k-points, spin-polarised): from 38 s (1 step) to 75 s (3 steps) on 16 vCPUs (Intel Xeon), summing to 4.4 min."]}}